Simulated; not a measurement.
{"formula": "C7H15B10CoS2", "space_group": "P-1", "property": "band gap", "method": {"name": "HSE06, without phonons or spin–orbit coupling", "program": "dft", "known_error": "In our tests on 44 magnetic insulators of 3d metals, HSE06 missed the measured gap, mostly an edge of absorption, by 0.7 eV on average, and was usually too wide."}, "notes": ["The least direct gap is taken within one spin.", "HSE06 can open a false gap in a magnetic chalcogenide, pnictide or intermetallic compound of V, Cr, Fe, Co or Ni that is really a metal, or make a real gap far too wide: in one of our tests three times the measured one.", "Excitations within a partly filled d shell can absorb light far below this gap.", "Coordinates of k are in the reciprocal axes of the conventional cell.", "The remaining notes are on the crystal's structure and ground state.", "r²SCAN+rVV10 can choose the wrong magnetic order, or give one to a crystal that really has none."], "caution": "The crystal's structure or ground state is in some doubt; see the notes after the results.", "structure": {"cell": {"a": 7.034, "b": 10.259, "c": 11.117, "alpha": 62.36, "beta": 82.03, "gamma": 84.54}, "sites": [["Co", "1a", 0, 0, 0], ["Co", "1h", 0.5, 0.5, 0.5], ["B", "2i", -0.0004, 0.2472, 0.3448], ["B", "2i", 0.0557, 0.4365, 0.2547], ["B", "2i", 0.0959, 0.3244, 0.1704], ["B", "2i", 0.1102, 0.3288, 0.424], ["B", "2i", 0.1798, 0.1472, 0.2896], ["B", "2i", 0.19, 0.1519, 0.4455], ["B", "2i", 0.2687, 0.4532, 0.1428], ["B", "2i", 0.3447, 0.2747, 0.1634], ["B", "2i", 0.4034, 0.1682, 0.3334], ["B", "2i", 0.4591, 0.3561, 0.241], ["C", "2i", 0.1569, 0.1202, 0.8198], ["C", "2i", 0.1835, 0.9668, 0.8585], ["C", "2i", 0.2138, 0.145, 0.9255], ["C", "2i", 0.256, 0.8969, 0.9883], ["C", "2i", 0.275, 0.0069, 0.0298], ["C", "2i", 0.2764, 0.4443, 0.2994], ["C", "2i", 0.3523, 0.2821, 0.4078], ["H", "2i", 0.0022, 0.343, 0.0822], ["H", "2i", 0.0523, 0.4609, 0.7671], ["H", "2i", 0.0532, 0.3582, 0.5137], ["H", "2i", 0.0957, 0.2019, 0.7296], ["H", "2i", 0.1608, 0.7903, 0.6161], ["H", "2i", 0.1466, 0.9119, 0.8028], ["H", "2i", 0.147, 0.0355, 0.29], ["H", "2i", 0.177, 0.0536, 0.5574], ["H", "2i", 0.2042, 0.2488, 0.9291], ["H", "2i", 0.2835, 0.7804, 0.0482], ["H", "2i", 0.3034, 0.5661, 0.0448], ["H", "2i", 0.3193, 0.9879, 0.126], ["H", "2i", 0.4298, 0.2578, 0.0716], ["H", "2i", 0.3854, 0.5984, 0.7806], ["H", "2i", 0.4684, 0.9195, 0.6293], ["S", "2i", 0.3447, 0.5949, 0.3211], ["S", "2i", 0.4901, 0.2762, 0.5334]], "relaxed_in": "r²SCAN+rVV10", "starting_structure": "a measured one from the Crystallography Open Database"}, "values": {"band_gap_eV": 2.5, "gap_type": "between opposite spins", "valence_top_at": "zone-boundary point k = (0.5, 0.5, 0)", "conduction_bottom_at": "zone-boundary point k = (0, 0.5, 0)", "least_direct_gap_eV": 2.68, "least_direct_gap_at": "zone-boundary point k = (0, 0.5, 0)"}, "ground_state": {"method": "r²SCAN+rVV10", "program": "dft", "energy_above_hull_meV_per_atom": 202, "band_gap_eV": 1.59, "magnetic_order": "ferromagnetic", "kind_of_order_is_decided_in_this_method": false}, "notes_on_the_results": {"notes": ["The valence top is in the minority spin, and the conduction bottom in the other.", "The remaining notes are on the crystal's structure and ground state.", "Its volume ends 7% smaller than in the measured structure from which it began. The calculation leaves out thermal and zero-point expansion.", "The magnetic order is undecided, since the lowest states are too close to rank with confidence. The spins lie 7.0 Å or more apart and hardly couple, so they would be paramagnetic at all but the lowest temperatures."]}, "run_times": {"this_property": ["HSE06 single point with band energies (70 atoms, 12 k-points, bands at 7 k-points, spin-polarised): 4.0 min on 32 vCPUs (Intel Xeon)."]}}